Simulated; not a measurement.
{"formula": "Ba3MgTa2O9", "space_group": "P-3m1", "property": "point defect", "of": {"defect": "Tb on Ba's site", "site": ["Ba", "1a", 0, 0, 0]}, "method": {"name": "r²SCAN supercell at one k-point, searched from several starting structures in PBEsol, corrected for its size, and set against HSE06's band edges, with the 4f electrons of Tb held in the core, as many as Tb³⁺ has", "program": "VASP 6.6.1, with our DFT code for the band edges and the permittivity, and pydefect 0.10.1 for the correction", "known_error": "This sort of defect wasn't checked systematically, but donors' levels deeper than 0.1 eV were 0.4 eV from measured ones on average, and anion vacancies' 0.6 eV; any level at which the 4f shell of Tb gains or loses an electron is missing, and so is any charge that needs one; formation energies were 0.5 eV off for Schottky and Frenkel pairs, nearly all in halides, and a like calculation of neutral oxygen vacancies was 0.8 eV off."}, "notes": ["The competing phases have Tb only as trivalent, so a real phase with another valence could raise the defect's least cost.", "Only the nearest neighbours are listed, so longer bonds may be left out. In such a compound of Ta, HSE06's gap may be too wide as well as too narrow, and the levels' depths err with it. The edges' error also passes into the formation energies of charged states, and of those with a shallow or localised carrier.", "The remaining notes are on the crystal's structure and ground state.", "In a wide-gap oxide of Ti, V, Nb, Ta, Mo or W, the gap in r²SCAN is typically 0 to 15% below the measured edge of absorption, by our tests."], "caution": "Some of these results are doubtful; see the notes after them.", "structure": {"cell": {"a": 5.781, "c": 7.103}, "sites": [["Ba", "1a", 0, 0, 0], ["Ba", "2d", "1/3", "2/3", 0.3363], ["Mg", "1b", 0, 0, 0.5], ["Ta", "2d", "1/3", "2/3", 0.823], ["O", "3e", 0.5, 0, 0], ["O", "6i", 0.1719, 0.8281, 0.6752]], "relaxed_in": "r²SCAN", "starting_structure": "a measured one from the Crystallography Open Database"}, "values": {"host_band_gap_eV": 4.86, "stable_charges": [1, 0], "further_charges_may_be_stable": true, "transition_levels": [{"charges": "+1/0", "above_valence_band_eV": null, "below_conduction_band_eV": null}], "formation_energy_with_fermi_level_at_valence_band_top_eV": {"+1": -2.74, "0": null}, "formation_energy_with_fermi_level_in_mid_gap_eV": -0.31, "growth_for_these_energies": {"favours_the_defect": "most", "chemical_potentials_from_elements_at_0_K_eV": {"Tb": -2.75, "Ba": -2.1}, "in_equilibrium_with": ["elemental Ta", "solid MgO from the Materials Project", "solid Tb₃TaO₇ from the Materials Project", "solid TbTaO₄ from the Materials Project"]}, "unpaired_electrons_outside_4f_shells": {"+1": 0, "0": 1}}, "ground_state": {"method": "r²SCAN", "program": "our DFT code", "energy_above_hull_meV_per_atom": 0, "magnetic_order": "none"}, "notes_on_the_results": {"notes": ["Charges from +1 to −1 were calculated, in a supercell of 90 atoms whose images lie 10.0 Å apart. There, at one mean-value k-point, away from Γ, VASP relaxed 13 defect structures with PBEsol, and then, with r²SCAN, the best at each charge that the defect held. A relaxation stops, often at its first step in the second functional, once it is predicted to gain under 4 meV more in the first or 8 meV in the second, and that gain is counted. One that runs out of steps may have up to 50 meV left. The size correction (after Kumagai and Oba) uses a static permittivity of 23 to 30 by axis. Of two sites it is on the one that is lowest at a charge of +1, by 0.04 eV in PBEsol. Its other charges were started only there, and on another site its levels may differ.", "Aligned by the mean electrostatic potential, HSE06's valence-band top lies 0.75 eV below r²SCAN's, and its conduction-band bottom 0.28 eV above r²SCAN's, whose gap is 3.83 eV with the supercell's settings. These values leave out spin–orbit coupling, which narrows the ground state's gap by 0.09 eV. Unless it is said below, a deep level stays put while those edges move, so its depth changes by that edge's shift.", "It isn't known whether the defect can turn negative.", "At a charge of +1, it has 7 O at 2.29 to 2.83 Å, where Ba had 12 O at 2.88 Å (of which 5 O are now 3.12 to 3.39 Å away), and lies 0.6 Å off the site. At a charge of 0 the defect has the localised electron. 52% of its orbital is on one Ta, with 8% on another Ta nearby. The first Ta's 6 bonds to O, of 1.91 to 2.11 Å, lengthen by between 0.00 and 0.09 Å.", "The following capture's numbers are only for information, and aren't settled, since the energy of one of its two charges isn't. At a charge of 0 the defect can capture a hole from the valence-band top, which frees 4.43 eV. The atoms then move, by 1.5 amu^½ Å in mass-weighted distance, and give 0.72 eV to phonons, so the emission peaks at 3.71 eV. Of that relaxation, 0.33 eV is the correction for the cell's size, mostly for the ions' polarisation beyond it. The motion and its forces are only those within the cell. By the forces that set off that motion, the phonons' mean energy is 76 meV, and so the Huang–Rhys factor is 9.5. That makes the band 0.55 eV wide at half its height in the cold, and 0.58 eV at 300 K. The two states' parabolas cross 4.7 eV up, which is the classical barrier to capture without light. Any error in HSE06's gap passes into these energies.", "The 4f electrons of Tb are held in the core, so any band edge, level or trapping that they would bring is left out. At a charge of −1 the extra electrons spread widely from each of the search's usual starting structures that settled in PBEsol, whose conduction band lies too low. So four distorted starting structures were relaxed again at a k-point where that band lies 0.14 eV higher. None gave a settled structure with those electrons localised in the gap. A DX centre isn't ruled out.", "At a charge of 0 the electron is loosely trapped. In our tests such ones came out up to 1.1 eV deeper than in HSE06, so that charge's energy and levels aren't settled.", "These numbers aren't settled, and are only for information. With the Fermi level at the valence-band top, the formation energy came out at 1.69 eV at a charge of 0. A localised carrier's energy is from an orbital of the distorted cell without it, and moves with its band edge from r²SCAN to HSE06. Counted from the valence-band top, the runs put the level (+1/0) at 4.43 eV.", "O₂ is taken as no richer than at 1000 K and 1 bar, and all else is at 0 K. With the Fermi level less than 2.74 eV above the valence-band top its energy is below zero, so it would form until it had pushed the Fermi level back."]}, "run_times": {"this_property": ["Our DFT code, r²SCAN single point (15 atoms, 4×4×4 k-mesh): 9 s on 4 vCPUs (AMD EPYC).", "Our DFT code, HSE06 single point with band energies (15 atoms, 36 k-points, bands at 1 k-point): 26 s on 16 vCPUs (AMD EPYC).", "Our DFT code, r²SCAN single point with band energies (15 atoms, 100 k-points, bands at 4 k-points): 12 s on 4 vCPUs (AMD EPYC).", "Our DFT code, r²SCAN DFPT Γ-point phonons, permittivity and Born charges with their ground state (15 atoms, 4×4×4 k-mesh, further k-points of its own for the field's response): 30 s on 16 vCPUs (AMD EPYC).", "pydefect, finite-size charge corrections, 23 runs: 2 to 5 s each on 4 vCPUs, summing to 65 s.", "Its runs, timed or not, include those on the perfect crystal, and any on an element, but not those behind its hull of competing phases."]}}